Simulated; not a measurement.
{"formula": "Ca3Ag2Au9", "space_group": "Immm", "property": "electric field gradients and quadrupole couplings", "method": {"name": "r²SCAN", "program": "dft", "known_error": "These runs use's own PAW data, which differ from the ground state's."}, "notes": ["The gradients are for atoms at rest. Vzz is the tensor's principal value of largest size. A coupling is the size of eQVzz/h, for the isotope's tabulated quadrupole moment Q (Stone, IAEA, INDC(NDS)-0833, 2021). A site's number counts its element's sites in the structure's order.", "Spin–orbit coupling is left out, which can move the gradients at and beside Au. In our tests it moved some heavy elements' by next to nothing, and Bi's in Bi₂Se₃ by over half."], "caution": "Some of these results are doubtful; see the notes after them.", "values": {"sites": {"Ca1": {"Vzz_1e21_V_per_m2": 0.65, "asymmetry": 0.32, "isotope": "43Ca", "quadrupole_coupling_size_MHz": 0.636, "highest_NQR_line_MHz": 0.135}, "Ca2": {"Vzz_1e21_V_per_m2": -0.65, "asymmetry": 0.25, "isotope": "43Ca", "quadrupole_coupling_size_MHz": 0.641, "highest_NQR_line_MHz": 0.137}, "Ag": {"Vzz_1e21_V_per_m2": -5.1, "asymmetry": 0.75}, "Au1": {"Vzz_1e21_V_per_m2": -16.7, "asymmetry": 0.04, "Vzz_axis": "along b", "isotope": "197Au", "quadrupole_coupling_size_MHz": 221, "highest_NQR_line_MHz": 110}, "Au2": {"Vzz_1e21_V_per_m2": 15.9, "asymmetry": 0.1, "Vzz_axis": "at 72° to its shortest bond (to Au)", "isotope": "197Au", "quadrupole_coupling_size_MHz": 210, "highest_NQR_line_MHz": 105}, "Au3": {"Vzz_1e21_V_per_m2": -16.7, "asymmetry": 0.7, "Vzz_axis": "towards a neighbouring Au", "isotope": "197Au", "quadrupole_coupling_size_MHz": 221, "highest_NQR_line_MHz": 119}}}, "structure": {"cell": {"a": 4.523, "b": 9.964, "c": 13.141}, "sites": [["Ca", "2a", 0, 0, 0], ["Ca", "4i", 0, 0, 0.2943], ["Ag", "4h", 0, 0.1783, 0.5], ["Au", "2d", 0.5, 0, 0.5], ["Au", "8l", 0, 0.2807, 0.1279], ["Au", "8l", 0, 0.3663, 0.337]], "relaxed_in": "r²SCAN", "starting_structure": "a calculated one from the Alexandria database"}, "ground_state": {"method": "r²SCAN", "program": "dft", "energy_above_hull_meV_per_atom": 34, "magnetic_order": "none"}, "notes_on_the_results": {"notes": ["By Löwdin's projections in the DFT code, Au1's d orbitals hold 9.77 electrons, and dxy + dx²−y² − (dxz + dyz)/2 − dz² is +0.02, with z along the axis of Vzz; Au2's d orbitals hold 9.77 electrons, and dxy + dx²−y² − (dxz + dyz)/2 − dz² is −0.02, with z along the axis of Vzz; Au3's d orbitals hold 9.75 electrons, and dxy + dx²−y² − (dxz + dyz)/2 − dz² is +0.01, with z along the axis of Vzz. These counts move charge from anions to cations, so they compare only between sites with like neighbours, and to about 0.03 electron. A positive imbalance makes Vzz more positive, but uneven p orbitals, which aren't counted, often outweigh it.", "The gradient at Au1, Au2 and Au3 is less sure than the known error says. Those of linear gold(I) were 11 to 38% too small, and those of square-planar gold(III) up to 1.9 mm/s off, most of all where the measured one is near zero.", "At Ca1, Ca2 and Ag, a coarser mesh of k-points may change the gradient by up to a quarter, or by 0.04 × 10²¹ V/m² where it is small."]}, "run_times": {"this_property": ["r²SCAN single point with electric field gradients (14 atoms, 675 k-points): 2.7 min on 4 vCPUs (Intel Xeon).", "r²SCAN single point with electric field gradients on a coarser k-mesh as a check (14 atoms, 288 k-points): 64 s on 4 vCPUs (Intel Xeon).", "r²SCAN single point (14 atoms, 288 k-points): 18 s on 16 vCPUs (AMD EPYC).", "Together these used 20 vCPU-minutes."]}}